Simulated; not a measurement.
{"formula": "BiOS", "space_group": "I4/mmm", "property": "shifts of the vibrations at Γ with pressure", "method": {"name": "harmonic modes at Γ, from force constants by displacements in r²SCAN+rVV10, in cells with 2% less and more volume, with the shape and atoms relaxed", "program": "The DFT code, with our own scripts for the modes and their slopes", "known_error": "In our tests on 14 insulators without moments, half of 62 measured slopes, all under 10 cm⁻¹ per GPa, were met within 0.4, and nine in ten within 1.1."}, "notes": ["A Grüneisen parameter is −d ln ν/d ln V, and a slope is that times the frequency over the bulk modulus, both at zero pressure and 0 K.", "In our tests, two codes' Grüneisen parameters differed by up to 0.15 for lines above 170 cm⁻¹, and mostly by up to 0.4 for those from 90 to 150, and none under 90 was compared. For a line near 90 cm⁻¹ that pressure softens fast, they were −5.9 and −4.4.", "Polar modes are taken at their transverse frequencies.", "Wavevectors q are in the reciprocal axes of the conventional cell.", "The vibrations are calculated without spin–orbit coupling, which can shift them with such heavy atoms.", "The remaining notes are on the crystal's structure and ground state.", "Without spin–orbit coupling, the gap in r²SCAN+rVV10 of a compound of Pb, Bi or Po can be far wider than the real one, as it is in PbTe and Bi₂Te₃.", "With spin–orbit coupling a gap in r²SCAN+rVV10 is usually too narrow, so it needn't be nearer the real one than the gap without."], "caution": "Some of these results are doubtful; see the notes after them.", "structure": {"cell": {"a": 3.915, "c": 14.578}, "sites": [["Bi", "4e", 0, 0, 0.1629], ["O", "4d", 0, 0.5, 0.25], ["S", "4e", 0, 0, 0.4291]], "relaxed_in": "r²SCAN+rVV10", "starting_structure": "a calculated one from the Alexandria database"}, "values": {"highest_mode_slope_cm-1_per_GPa": 6.1, "highest_mode_gruneisen_parameter": 0.97, "least_gruneisen_parameter_of_modes_from_50_cm-1": 0.7, "modes": [{"frequency_cm-1": 58, "symmetry": "Eg", "allowed_in": "Raman", "gruneisen_parameter": 1.8, "slope_cm-1_per_GPa": 1.3, "kinetic_energy_and_motion": "Bi 97%"}, {"frequency_cm-1": 98, "symmetry": "Eu", "allowed_in": "infrared", "gruneisen_parameter": 6.8, "slope_cm-1_per_GPa": 8.0, "kinetic_energy_and_motion": "S 75%, Bi 17%; shifts S₂ groups"}, {"frequency_cm-1": 127, "symmetry": "Eg", "allowed_in": "Raman", "gruneisen_parameter": 1.4, "slope_cm-1_per_GPa": 2.2, "kinetic_energy_and_motion": "S 93%; turns S₂ groups"}, {"frequency_cm-1": 137, "symmetry": "A2u", "allowed_in": "infrared", "gruneisen_parameter": 1.4, "slope_cm-1_per_GPa": 2.4, "kinetic_energy_and_motion": "S 84%; shifts S₂ groups"}, {"frequency_cm-1": 156, "symmetry": "A1g", "allowed_in": "Raman", "gruneisen_parameter": 0.7, "slope_cm-1_per_GPa": 1.2, "kinetic_energy_and_motion": "Bi 100%"}, {"frequency_cm-1": 254, "symmetry": "Eu", "allowed_in": "infrared", "gruneisen_parameter": 1.79, "slope_cm-1_per_GPa": 5.5, "kinetic_energy_and_motion": "O 86%; stretches Bi–O"}, {"frequency_cm-1": 366, "symmetry": "B1g", "allowed_in": "Raman", "gruneisen_parameter": 1.02, "slope_cm-1_per_GPa": 4.5, "kinetic_energy_and_motion": "O 100%; stretches Bi–O"}, {"frequency_cm-1": 422, "symmetry": "Eg", "allowed_in": "Raman", "gruneisen_parameter": 1.14, "slope_cm-1_per_GPa": 5.9, "kinetic_energy_and_motion": "O 97%; stretches Bi–O"}, {"frequency_cm-1": 427, "symmetry": "A2u", "allowed_in": "infrared", "gruneisen_parameter": 0.84, "slope_cm-1_per_GPa": 4.3, "kinetic_energy_and_motion": "O 93%; stretches Bi–O"}, {"frequency_cm-1": 520, "symmetry": "A1g", "allowed_in": "Raman", "gruneisen_parameter": 0.97, "slope_cm-1_per_GPa": 6.1, "kinetic_energy_and_motion": "S 100%; stretches S–S"}], "bulk_modulus_GPa": 82, "percent_change_of_axes_for_1_percent_of_volume": {"a": 0.25, "c": 0.49}}, "ground_state": {"method": "r²SCAN+rVV10", "program": "dft", "energy_above_hull_meV_per_atom": 81, "magnetic_order": "none"}, "notes_on_the_results": {"notes": ["Its harmonic spectrum, by frozen waves, has a mode of 14i cm⁻¹ at the zone-boundary point q = (0, 0, 1), so the crystal may distort at 0 K, and all of this is for the undistorted structure."]}, "run_times": {"this_property": ["r²SCAN+rVV10 relaxation in a fixed cell, 5 runs (6 atoms, 400 k-points): from 7 s (1 step) to 23 s (4 steps) on 4 vCPUs (AMD EPYC), summing to 62 s.", "r²SCAN+rVV10 finite-difference Γ-point phonons with their ground state, 4 runs (6 atoms): from 31 s (243 k-points) to 70 s (800 k-points) on 16 vCPUs (Intel Xeon), summing to 3.5 min.", "Together these used 61 vCPU-minutes."]}}